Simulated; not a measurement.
{"formula": "NaBa3RuO6", "space_group": "R-3c", "property": "electric field gradients and quadrupole couplings", "method": {"name": "r²SCAN", "program": "dft", "known_error": "In our tests on 74 crystals, none a known magnet or with a U, 83 quadrupole couplings lay typically 10% from the measured ones, but small ones can be far off, and in four salts with nearly degenerate d orbitals Fe's Mössbauer splittings were mostly 1.6 to 3 times too large."}, "notes": ["The gradients are for atoms at rest. Vzz is the tensor's principal value of largest size. A coupling is the size of eQVzz/h, for the isotope's tabulated quadrupole moment Q (Stone, IAEA, INDC(NDS)-0833, 2021).", "The gradients are those of the magnetic state, whose order, uneven filling of the orbitals or slight distortion can give a site a gradient or an asymmetry that the structure's symmetry forbids. Where it makes a site's atoms differ, the largest is given. An NQR line leaves out the hyperfine field of that order, which would split it.", "The remaining notes are on the crystal's structure and ground state.", "r²SCAN can choose the wrong magnetic order, or give one to a crystal that really has none."], "caution": "The crystal's structure or ground state is in some doubt; see the notes after the results.", "structure": {"cell": {"a": 10.145, "c": 11.867}, "sites": [["Na", "6a", 0, 0, 0.25], ["Ba", "18e", 0.3565, 0, 0.25], ["Ru", "6b", 0, 0, 0], ["O", "36f", 0.0173, 0.1664, 0.4017]], "relaxed_in": "r²SCAN", "starting_structure": "a measured one from the Crystallography Open Database"}, "values": {"sites": {"Na": {"Vzz_1e21_V_per_m2": -1.76, "asymmetry": 0.0, "Vzz_axis": "along c", "isotope": "23Na", "quadrupole_coupling_size_MHz": 4.42, "highest_NQR_line_MHz": 2.21}, "Ba": {"Vzz_1e21_V_per_m2": -13.4, "asymmetry": 0.71, "isotope": "137Ba", "quadrupole_coupling_size_MHz": 76.5, "highest_NQR_line_MHz": 41.4}, "Ru": {"Vzz_1e21_V_per_m2": -0.46, "asymmetry": 0.0, "isotope": "101Ru", "quadrupole_coupling_size_MHz": 5.16, "highest_NQR_line_MHz": 1.55}, "O": {"Vzz_1e21_V_per_m2": 6.29, "asymmetry": 0.1, "isotope": "17O", "quadrupole_coupling_size_MHz": 3.89, "highest_NQR_line_MHz": 1.17}}}, "ground_state": {"method": "r²SCAN", "program": "dft", "energy_above_hull_meV_per_atom": 0, "magnetic_order": "antiferromagnetic"}, "notes_on_the_results": {"notes": ["The remaining notes are on the crystal's structure and ground state.", "Without a U, the gap in r²SCAN of a compound with moments on an open d shell can be several times too narrow.", "The ground state leaves out spin–orbit coupling, which is strong on Ru, and can change or remove the moments, and with them the order and any gap."]}, "run_times": {"this_property": ["r²SCAN single point with electric field gradients (22 atoms, 112 k-points, spin-polarised): 23 s on 16 vCPUs (AMD EPYC)."]}}